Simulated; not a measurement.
{"formula": "Cu2InGaS4", "space_group": "I-4", "property": "Seebeck coefficient against doping and temperature", "of": {"carriers": "electrons"}, "method": {"name": "Boltzmann equation at a constant relaxation time, on HSE06's bands with spin–orbit coupling, as our own script fitted them to its levels and r²SCAN's", "program": "The DFT code and BoltzTraP2 26.3.1", "known_error": "In our tests on 16 doped crystals with gaps under 1 eV in r²SCAN, it missed 66 measured coefficients by 20 μV/K in the median, and nine in ten by under 70."}, "notes": ["BoltzTraP2 interpolated the bands from 309 k-points that symmetry leaves distinct, and misses further points near the edges by about 1 meV.", "Each mass is that of one parabolic band with as many electrons and the same conductivity or Seebeck coefficient.", "The values without an axis are for grains of all orientations side by side.", "While one sign of carrier conducts, the coefficient depends on how the relaxation time changes with energy, and not on its length. The second set of values has scattering in proportion to the density of states, which in doped crystals missed measurements by more, nearly always falling short, and sometimes had the wrong sign.", "The highest power factor is sought among the dopings of 10¹⁷ to 10²¹ per cm³ that give the coefficient the carriers' own sign, and leave the Fermi level within 0.5 eV of the gap.", "Doping only moves the Fermi level in the static crystal's bands, which is crude at 10²¹ per cm³. Phonon drag and polarons are left out, and whether the crystal can be so doped or so heated isn't calculated.", "The remaining notes are on the crystal's structure and ground state.", "r²SCAN puts Cu's and Ag's filled d levels too high, so such a compound's gap is typically 0.6 to 1.1 eV too narrow, and can close."], "caution": "Some of these results are doubtful; see the notes after them.", "values": {"net_doping_per_cm3": [1e+18, 1e+19, 1e+20, 1e+21], "seebeck_coefficient_microvolt_per_K": {"300 K": [-274, -108, -29, null], "600 K": [-366, -181, -58, null], "900 K": [-422, -232, -86, null]}, "seebeck_coefficient_with_scattering_by_density_of_states_microvolt_per_K": {"300 K": [-222, -70, -8, null], "600 K": [-309, -129, -19, null], "900 K": [-361, -172, -33, null]}, "seebeck_coefficient_by_axis_microvolt_per_K": {"a": {"300 K": [-274, -108, -29, null], "600 K": [-366, -181, -58, null], "900 K": [-423, -232, -86, null]}, "c": {"300 K": [-274, -107, -29, null], "600 K": [-365, -180, -58, null], "900 K": [-422, -231, -85, null]}}, "conductivity_over_relaxation_time_1e18_per_ohm_m_s": {"300 K": [0.15, 1.4, 10, null], "600 K": [0.14, 1.3, 10, null], "900 K": [0.13, 1.2, 9.8, null]}, "conductivity_over_relaxation_time_by_axis_1e18_per_ohm_m_s": {"a": {"300 K": [0.15, 1.4, 11, null], "600 K": [0.14, 1.3, 10, null], "900 K": [0.13, 1.3, 10, null]}, "c": {"300 K": [0.14, 1.4, 9.9, null], "600 K": [0.13, 1.3, 9.7, null], "900 K": [0.12, 1.2, 9.3, null]}}, "undoped_seebeck_coefficient_microvolt_per_K": {"900 K": -574}, "undoped_seebeck_coefficient_with_scattering_by_density_of_states_microvolt_per_K": {"900 K": -908}, "undoped_seebeck_coefficient_by_axis_microvolt_per_K": {"a": {"900 K": -588}, "c": {"900 K": -545}}, "undoped_conductivity_over_relaxation_time_1e18_per_ohm_m_s": {"900 K": 0.00024}, "undoped_conductivity_over_relaxation_time_by_axis_1e18_per_ohm_m_s": {"a": {"900 K": 0.00024}, "c": {"900 K": 0.00023}}, "undoped_carriers_of_each_sign_per_cm3": {"900 K": 1500000000000000.0}, "fermi_level_above_the_conduction_band_bottom_eV": {"300 K": [-0.01, 0.08, 0.36, null], "600 K": [-0.09, 0.06, 0.35, null], "900 K": [-0.19, 0.01, 0.33, null]}, "conductivity_mass_in_electron_masses": {"300 K": [0.19, 0.2, 0.27, null], "600 K": [0.2, 0.21, 0.28, null], "900 K": [0.22, 0.23, 0.29, null]}, "seebeck_mass_in_electron_masses": {"300 K": [0.18, 0.18, 0.21, null], "600 K": [0.18, 0.19, 0.21, null], "900 K": [0.19, 0.19, 0.22, null]}, "highest_power_factor_over_relaxation_time_1e10_W_per_m_K2_s": {"300 K": 1.7, "600 K": 4.5, "900 K": 8.0}, "doping_at_that_power_factor_per_cm3": {"300 K": 6e+18, "600 K": 2e+19, "900 K": 4e+19}, "seebeck_coefficient_at_that_power_factor_microvolt_per_K": {"300 K": -136, "600 K": -136, "900 K": -137}, "gap_of_these_bands_eV": 1.67}, "structure": {"cell": {"a": 5.416, "c": 10.839}, "sites": [["Cu", "2a", 0, 0, 0], ["Cu", "2c", 0, 0.5, 0.25], ["In", "2b", 0, 0, 0.5], ["Ga", "2d", 0, 0.5, 0.75], ["S", "8g", 0.2342, 0.2363, 0.8685]], "relaxed_in": "r²SCAN", "starting_structure": "a calculated one from the Open Quantum Materials Database"}, "ground_state": {"method": "r²SCAN", "program": "dft", "energy_above_hull_meV_per_atom": 4, "magnetic_order": "none"}, "notes_on_the_results": {"notes": ["The bands are r²SCAN's, corrected by a fit to HSE06's own levels at 47 k-points. Near the edges the fit misses a point that is left out of it by about 4 meV, on average.", "The bands have a gap of 1.67 eV, against a gap of 0.78 eV in r²SCAN with spin–orbit coupling.", "Within 0.3 eV of their bottom, the conduction bands have minima at Γ (one valley).", "The undoped values hang on the gap, and the coefficient above all on the assumption that electrons and holes have the same relaxation time. At 900 K they hold only for a perfect crystal, since a real one's defects can outnumber so few carriers. At 900 K the coefficient can be tens of μV/K off, since the sums count no state over 18 kT from the Fermi level. At 300 and 600 K the gap is too wide for the sums to give them.", "A null Seebeck coefficient at one doping is where the Fermi level would lie over 0.5 eV beyond the gap, which wasn't calculated."]}, "run_times": {"this_property": ["r²SCAN+SOC single point with band energies, 7 runs (8 atoms, 128 k-points): from 10 s (bands at 2 k-points) to 34 s (bands at 135 k-points) on 16 vCPUs (AMD EPYC), summing to 2.3 min.", "Gaussian-process model of a hybrid's correction to the bands, 3 runs: 1 to 3 s each on 4 vCPUs (AMD EPYC), summing to 6 s.", "HSE06+SOC single point with band energies, 2 runs (8 atoms, 3×3×3 k-mesh, light settings): 2.0 min (bands at 18 k-points) and 2.7 min (bands at 23 k-points) on 16 vCPUs (AMD EPYC).", "BoltzTraP2, band interpolation and Boltzmann transport (8 atoms, 10 bands, 309 irreducible k-points): 14 s on 4 vCPUs (AMD EPYC).", "BoltzTraP2, band interpolation and search for valleys (8 atoms, 10 bands, 309 irreducible k-points): 13 s on 4 vCPUs (AMD EPYC).", "Together these used 1.9 vCPU-hours."]}}